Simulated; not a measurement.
{"formula": "Zn3Ga2Se6", "space_group": "R3", "property": "lattice thermal conductivity", "of": {"temperature_K": 600}, "method": {"name": "the phonons' Boltzmann equation with three-phonon, four-phonon and isotope scattering, and wave-like tunnelling between branches, on forces from r²SCAN", "program": "The DFT code, phono3py 4.13 and FourPhonon 1.3, with our own scripts for the force constants", "known_error": "In our test of r²SCAN near 300 K on 44 crystals that are bonded in three dimensions, it lay typically 13% above single crystals' measured values and 50% above polycrystals', and one in ten was off by a factor of 2."}, "notes": ["The crystal is taken as perfectly ordered, and any mixing of its elements on one kind of site, as in a solid solution, would usually lower the conductivity, and greatly if their masses differ widely.", "The conductivity is a mean over directions, for the perfect lattice as it is at 0 K, whether or not that survives to this temperature.", "The force constants were fitted to the forces in 128 randomly displaced supercells, with Born charges found by perturbation theory with r²SCAN.", "The strongest bonds set the cubic forces' share, which says little of a loosely held atom.", "The carriers' medians are weighted by the heat that each mode carries, and that of the free path needn't be the product of the other two. These medians follow whichever modes still carry the heat, so more scattering can raise them.", "Branches are counted from the lowest at each wavevector.", "The phonons' mesh has 729 wavevectors, and a listed mode's share of the heat is that of all its equivalent wavevectors together. The modes nearest Γ also stand for the longer waves that the mesh misses, so their shares, and those of the lowest frequencies, depend on the mesh.", "Tunnelling between branches is in the conductivity, and is left out of the shares of the heat and of the medians.", "An element's sites are numbered in the order in which the structure lists them.", "Wavevectors q are in the reciprocal axes of the conventional cell.", "The remaining notes are on the crystal's structure and ground state.", "The gap in r²SCAN is typically 20 to 30% too narrow, by our tests."], "values": {"conductivity_W_per_m_K": 2.9, "conductivity_by_axis_W_per_m_K": {"a": 2.7, "b": 2.7, "c": 3.2}, "isotopically_pure_conductivity_W_per_m_K": 2.9, "conductivity_in_100_nm_grains_W_per_m_K": 1.7, "conductivity_by_axis_within_one_100_nm_grain_W_per_m_K": {"a": 1.6, "b": 1.6, "c": 1.9}, "frequency_below_which_heat_is_carried_in_100_nm_grains_cm-1": {"50%": 40, "90%": 75}, "percent_of_heat_by_the_lowest_three_branches_in_100_nm_grains": 83, "lattice_thermal_diffusivity_mm2_per_s": 1.7, "isochoric_heat_capacity_MJ_per_m3_K": 1.71, "heat_carriers": {"median_free_path_nm": 64, "median_speed_km_per_s": 2.1, "median_lifetime_ps": 26, "percent_of_heat_capacity_that_carries_half_the_heat": 0.55}, "frequency_below_which_heat_is_carried_cm-1": {"50%": 33, "90%": 59}, "percent_of_heat_by_frequency_cm-1": {"0 to 20": 20, "20 to 30": 25, "30 to 40": 21, "40 to 50": 16, "50 to 60": 9, "60 to 70": 2, "70 to 80": 2, "over 80": 5}, "percent_of_heat_by_branch": {"1": 34, "2": 31, "3": 25, "4": 2, "5": 1, "6": 1, "7 to 33": 6}, "modes_that_carry_the_most_heat": [{"branch": 3, "at": "q = (1/9, 0, 0)", "equivalent_wavevectors": 6, "frequency_cm-1": 24, "speed_km_per_s": 3.6, "lifetime_ps": 57, "percent_of_heat": 6.7}, {"branch": 1, "at": "q = (1/9, 0, 0)", "equivalent_wavevectors": 6, "frequency_cm-1": 13, "speed_km_per_s": 2.1, "lifetime_ps": 130, "percent_of_heat": 5.4}, {"branch": 2, "at": "q = (1/9, 0, 0)", "equivalent_wavevectors": 6, "frequency_cm-1": 14, "speed_km_per_s": 2.2, "lifetime_ps": 110, "percent_of_heat": 4.6}, {"branch": 3, "at": "q = (1/9, 0, 1/3)", "equivalent_wavevectors": 6, "frequency_cm-1": 33, "speed_km_per_s": 3.8, "lifetime_ps": 27, "percent_of_heat": 2.9}, {"branch": 3, "at": "q = (0, 1/9, 1/3)", "equivalent_wavevectors": 6, "frequency_cm-1": 33, "speed_km_per_s": 3.8, "lifetime_ps": 26, "percent_of_heat": 2.8}, {"branch": 1, "at": "q = (0, 1/9, 1/3)", "equivalent_wavevectors": 6, "frequency_cm-1": 18, "speed_km_per_s": 2.1, "lifetime_ps": 78, "percent_of_heat": 2.5}, {"branch": 1, "at": "q = (1/9, 0, 1/3)", "equivalent_wavevectors": 6, "frequency_cm-1": 18, "speed_km_per_s": 2.1, "lifetime_ps": 77, "percent_of_heat": 2.5}, {"branch": 2, "at": "q = (0, 0, 1/3)", "equivalent_wavevectors": 2, "frequency_cm-1": 12, "speed_km_per_s": 2.1, "lifetime_ps": 180, "percent_of_heat": 2.3}], "heat_capacity_weighted_anharmonic_linewidth_percent_of_frequency": 3.2, "cubic_forces_at_classical_thermal_displacements_percent_of_harmonic": 28, "four_phonon_percent_of_heat_carrying_phonons_scattering": 14, "tunnelling_percent_of_conductivity": 6}, "structure": {"cell": {"a": 6.867, "c": 19.353}, "sites": [["Zn", "9b", 0.0062, 0.315, 0], ["Ga", "3a", 0, 0, 0.1646], ["Ga", "3a", 0, 0, 0.5009], ["Se", "3a", 0, 0, 0.2908], ["Se", "3a", 0, 0, 0.6273], ["Se", "3a", 0, 0, 0.9475], ["Se", "9b", 0.0045, 0.3365, 0.4604]], "relaxed_in": "r²SCAN", "starting_structure": "a calculated one, made by putting other elements into a structure from the Materials Project or the Crystallography Open Database and relaxing it with the learned potential PET-OMat"}, "ground_state": {"method": "r²SCAN", "program": "dft", "energy_above_hull_meV_per_atom": 23, "magnetic_order": "none"}, "notes_on_the_results": {"notes": ["The conductivity would be 17% higher without four-phonon scattering, and unchanged in the relaxation-time approximation.", "Our own correction for the longest sound waves, which phono3py's mesh samples poorly, gives 15% of the conductivity.", "The grains' walls are taken to scatter every phonon. The conductivity in grains includes 0.17 W/(m K) of tunnelling, which was calculated again with the walls' scattering added to the modes' widths. The values by axis within one grain include tunnelling.", "Tunnelling isn't calculated again for the mean values without four-phonon scattering and with one isotope of each element, but is held at 0.17 W/(m K).", "By the fitted force constants, the lowest optical mode at Γ is 56 cm⁻¹, moving the atoms mostly perpendicular to c, with 54% of its kinetic energy on Se (32% on Se4 and 13% on Se3), 27% on Zn and 19% on Ga (11% on Ga1); and the lowest mode of the waves that double the cell, at q = (0, 0, 3/2), is 44 cm⁻¹, moving the atoms mostly perpendicular to c, with 52% of its kinetic energy on Se (20% on Se3 and 15% on Se1) and 47% on Zn. A mode can be low because its atoms are heavy, so these shares needn't show which atom is held most loosely.", "A separate calculation of its harmonic spectrum, by frozen waves, found no imaginary mode at its own wavevectors."]}, "run_times": {"this_property": ["Drawing of randomly displaced supercells: 2 s on 4 vCPUs (AMD EPYC).", "r²SCAN single point, 118 runs: from 8 s (33 atoms, 12 k-points) to 38 s (55 atoms, 9 k-points) on 16 vCPUs, summing to 34 min.", "r²SCAN single point, 14 runs (33 atoms, 9 k-points): 21 to 29 s each on 4 vCPUs (AMD EPYC), summing to 5.6 min.", "r²SCAN DFPT permittivity and Born charges with their ground state (11 atoms, 4×4×4 k-mesh, further k-points of its own for the field's response): 52 s on 16 vCPUs (AMD EPYC).", "phono3py and FourPhonon, phonon Boltzmann transport with three-phonon scattering and randomly sampled four-phonon processes, after a fit of force constants to given forces (11 atoms, 729 three-phonon q-points): 4.2 min on 16 vCPUs (AMD EPYC).", "Together these used 11 vCPU-hours."]}}